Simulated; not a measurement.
{"formula": "Pt3Au7", "space_group": "C2/m", "property": "relaxed structure and formation energy", "method": {"name": "r²SCAN", "program": "dft", "known_error": "On alloys and other crystals with few anions or none in our tests, it missed measured formation enthalpies by 0.05 eV per atom and volumes by 1.5% on average. Its competing phases and elements may have used any of our builds. Put on one zero, their energies agreed within 0.13 meV per atom in nine of ten, but about one magnetic run in fifty ended in another state."}, "notes": ["A learned potential took the relaxation's first steps, and DFT finished it. No distortion of lower symmetry was looked for, except any that an order of spins or orbitals brings, so the crystal may be unstable against one.", "The values with spin–orbit coupling rest on a further run, with no atom moved. All the others leave it out.", "The hull is built from a list of measured and predicted phases of these elements, in the same method. Most of those were relaxed by a learned potential and then loosely by DFT, which in a few left the potential's cell as it was.", "In our tests the cohesive energies of 22 transition metals missed by 0.4 eV per atom on average, and a compound carries its elements' errors in proportion.", "The states at the Fermi level are averaged over about 0.1 eV.", "A label such as Pt1 counts that element's sites, in the structure's order.", "The formation energy is relative to fcc Pt and fcc Au.", "Our list of phases has no other structure of this formula, so none was compared."], "structure": {"cell": {"a": 14.594, "b": 4.108, "c": 5.736, "beta": 102.46}, "sites": [["Pt", "2a", 0, 0, 0], ["Pt", "4i", 0.2006, 0, 0.5978], ["Au", "2c", 0, 0, 0.5], ["Au", "4i", 0.2001, 0, 0.1017], ["Au", "4i", 0.3987, 0, 0.6988], ["Au", "4i", 0.4001, 0, 0.1996]], "relaxed_in": "r²SCAN", "before_relaxation": {"source": "a calculated one from the Alexandria database", "space_group": "C2/m", "cell": {"a": 14.759, "b": 4.133, "c": 5.784, "beta": 101.87}, "sites": [["Pt", "2a", 0, 0, 0], ["Pt", "4i", 0.2007, 0, 0.5969], ["Au", "2c", 0, 0, 0.5], ["Au", "4i", 0.2001, 0, 0.1012], ["Au", "4i", 0.3987, 0, 0.6991], ["Au", "4i", 0.4, 0, 0.2]]}}, "values": {"formation_energy_eV_per_atom": 0.036, "energy_above_hull_meV_per_atom": 36, "cohesive_energy_eV_per_atom": 4.06, "band_gap_eV": 0.0, "states_at_fermi_level_per_eV_per_atom": 0.4, "unenhanced_sommerfeld_coefficient_mJ_per_K2_per_mol_of_atoms": 0.95, "density_g_per_cm3": 19.43, "volume_Å3_per_atom": 16.79, "magnetic_order": "none", "formation_energy_with_spin_orbit_eV_per_atom": 0.033, "band_gap_with_spin_orbit_eV": 0.0, "states_at_fermi_level_with_spin_orbit_per_eV_per_atom": 0.42, "dimensions_of_bonding": 3, "is_polar": false, "nearest_neighbours_Å": {"Pt–Au": 2.82, "Au–Au": 2.85}, "neighbours": {"Pt1": "12 Au at 2.85 to 2.89 Å [cuboctahedron]", "Pt2": "10 Au at 2.82 to 2.91 Å and 2 Pt at 2.87 Å [cuboctahedron]", "Au1": "4 Pt (2 at 2.86 and 2 at 2.87 Å) and 8 Au (4 at 2.87 and 4 at 2.90 Å) [cuboctahedron]", "Au2": "5 Pt at 2.84 to 2.89 Å and 7 Au at 2.85 to 2.90 Å [cuboctahedron]", "Au3": "5 Pt (1 at 2.82, 2 at 2.85 and 2 at 2.88 Å) and 7 Au (3 at 2.87, 2 at 2.88 and 2 at 2.90 Å) [cuboctahedron]", "Au4": "8 Au (1 at 2.85 and 7 at 2.87 Å) and 4 Pt (2 at 2.89 and 2 at 2.91 Å) [cuboctahedron]"}, "lowest_mixture_of_other_formulas": [{"formula": "Au", "share_of_atoms": 0.7}, {"formula": "Pt", "share_of_atoms": 0.3}], "energy_above_that_mixture_meV_per_atom": 36}, "notes_on_the_results": {"notes": ["The relaxed crystal is itself among the listed phases, one from Alexandria.", "No lower state came from starting with parallel spins."]}, "run_times": {"relaxation_and_ground_state": ["The learned potential PET-MAD, first guess at the structure, which DFT may not use (10 atoms): 15 s on 4 vCPUs (AMD EPYC).", "r²SCAN single point, 2 runs (10 atoms): 8 s (200 k-points, light settings) and 9 s (72 k-points, spin-polarised) on 4 vCPUs (AMD EPYC).", "r²SCAN single point, 3 runs (10 atoms): from 11 s (200 k-points, spin-polarised, light settings) to 13 s (576 k-points) on 16 vCPUs (Intel Xeon), summing to 36 s.", "r²SCAN relaxation, 2 runs (10 atoms, 7 steps): 21 s (240 k-points) and 32 s (576 k-points) on 16 vCPUs (Intel Xeon).", "r²SCAN single point with band energies (10 atoms, 280 k-points, bands at 404 k-points): 17 s on 16 vCPUs (Intel Xeon).", "r²SCAN single point with density of states (10 atoms, 135 k-points, 1,080-point k-mesh for the density of states): 12 s on 16 vCPUs (Intel Xeon).", "r²SCAN+SOC single point with density of states (10 atoms, 135 k-points, 1,080-point k-mesh for the density of states): 47 s on 16 vCPUs (Intel Xeon).", "Together these used 46 vCPU-minutes."]}}